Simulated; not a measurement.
{"material": "amorphous Bi₁₆Nb₁₅Te₆₉ oxide", "family": "optical oxide films and glasses", "design": {"base": "Te", "second": "Bi", "second_percent": 16, "third": "Nb", "third_percent": 15, "fourth": null, "fourth_percent": 0}, "nominal_atomic_percent": {"Bi": 5.34, "Nb": 5.01, "O": 66.61, "Te": 23.04}, "method": "One cell of this glass, which learned potentials quenched from the melt and DFT then relaxed. One cell's values scatter about the glass's. Springs kept the hot anions from pairing. So fast a quench leaves more disorder than a real glass has, and the composition may really crystallise or unmix. VASP then calculated the cells in r²SCAN+rVV10 at one k-point, without spin. A learned potential proposes how the ions follow a strain or a field, and directions in which it slides are pinned. That can leave one cell's modulus a fifth too high. The moduli are Voigt's averages, an upper bound. Neighbours are counted within 1.32 times the cation's usual distance to its three nearest anions, and their means are over the cations. The mean bond length averages each kind of bond's median. The formation energy is from the elements' crystals and molecules, with no correction. The electrons' responses are plain r²SCAN's. The spectrum is of independent electrons on a finer mesh, with the empty bands raised by HSE06's shift. Tauc's line is fitted where α is 30,000 to 200,000 per cm, and no gap is given where it ends well below the cells' lowest transitions. The index is at 633 nm, from ε∞ in a finite field, with that spectrum's dispersion.", "check_against_measurements": {"summary": "Against measurements on dense films and bulk glasses of oxides and oxynitrides, this method's mean error, and its root-mean-square error in a change, were: density 1% low and 5% (45 cases); Young's modulus 18% low and 21% (29 cases); index 1% high and 3% (34 cases); dielectric constant κ 3% low and 37% (76 cases); Tauc gap 13% low and 23% (31 cases, and 1 with no value). Over amorphous materials of all sorts, they were 1% high and 2% for 50 bond lengths, and 1% high and 13% for 53 coordination numbers. No formation energy or thermal conductivity was compared.", "properties": {"density": {"bar": "met", "least_change_taken_as_resolved": "12%"}, "Young's modulus": {"bar": "missed, with an error in a change of 21% (23% among films), against a bar of 11% and 64% for predicting no change", "least_change_taken_as_resolved": "26%"}, "refractive index": {"bar": "missed, with an error in a change of 4.1% among films, against a bar of 3.5% and 19% for predicting no change", "least_change_taken_as_resolved": "7%"}, "dielectric constant κ": {"bar": "missed, with an error in a change of 37% (45% among films), against a bar of 15% and 90% for predicting no change", "least_change_taken_as_resolved": "57%"}, "Tauc gap": {"bar": "missed, with an error in a change of 23%, against a bar of 9% and 39% for predicting no change", "least_change_taken_as_resolved": "26%"}, "mean bond length": {"bar": "missed, with an error in a change of 2.7% among films, against a bar of 2% and 22% for predicting no change", "least_change_taken_as_resolved": "4%"}, "mean coordination number": {"bar": "missed, with an error in a change of 13% (15% among films), against a bar of 10% and 69% for predicting no change", "least_change_taken_as_resolved": "17%"}}}, "atoms_in_the_cell": {"Bi": 5, "Nb": 5, "O": 64, "Te": 22}, "density_g_per_cm3": 5.884, "youngs_modulus_gpa": 52.234, "mean_coordination": 4.812, "mean_bond_length_angstrom": 2.059, "formation_energy_ev_per_atom": -1.466, "bulk_modulus_gpa": 32.685, "shear_modulus_gpa": 21.17, "failures": [], "structure_from_the_learned_potential": {"cubic_cell_side_angstrom": 11.334, "positions_angstrom": {"Bi": [[11.119, 0.667, 0.269], [4.583, 8.546, 10.565], [4.905, 0.425, 8.872], [11.16, 3.284, 3.391], [3.706, 7.544, 3.037]], "Nb": [[10.676, 3.988, 9.461], [3.995, 5.829, 8.583], [8.266, 1.918, 9.896], [8.473, 10.451, 7.685], [1.272, 10.974, 4.194]], "O": [[4.831, 7.616, 7.954], [7.577, 9.585, 4.092], [9.456, 9.288, 2.385], [9.498, 9.316, 8.741], [10.502, 2.71, 7.059], [5.589, 1.272, 6.934], [2.609, 9.543, 3.209], [9.967, 1.949, 2.155], [7.248, 4.091, 4.957], [0.693, 0.199, 9.402], [0.384, 1.156, 4.887], [3.04, 4.264, 1.432], [4.705, 10.788, 11.294], [3.572, 4.202, 9.588], [5.855, 6.355, 4.441], [8.019, 2.599, 0.405], [5.696, 5.588, 9.552], [6.725, 9.986, 6.898], [1.676, 3.386, 5.726], [9.414, 10.391, 6.089], [2.043, 7.594, 5.383], [10.493, 5.426, 8.229], [4.473, 8.403, 5.477], [7.307, 7.693, 10.326], [8.686, 0.848, 8.265], [4.026, 1.716, 1.301], [0.953, 4.393, 10.528], [3.167, 6.927, 9.747], [0.022, 6.948, 0.335], [9.769, 4.834, 10.922], [0.379, 9.748, 11.305], [4.168, 10.473, 7.029], [0.35, 10.866, 2.434], [4.647, 6.488, 1.07], [0.201, 4.898, 1.697], [2.579, 5.659, 7.276], [1.833, 6.743, 2.488], [1.286, 2.302, 2.033], [7.468, 0.711, 5.314], [10.405, 2.228, 10.164], [7.974, 6.369, 7.552], [10.266, 7.048, 3.173], [9.66, 4.912, 5.697], [8.58, 7.493, 5.23], [2.786, 0.634, 3.491], [9.243, 4.424, 2.489], [1.114, 3.198, 8.497], [5.034, 10.676, 2.482], [3.277, 5.369, 4.456], [5.592, 4.27, 2.705], [3.28, 1.75, 8.629], [2.91, 9.794, 9.731], [7.21, 10.214, 9.517], [7.641, 0.55, 2.619], [9.289, 2.472, 4.555], [0.106, 9.3, 4.328], [5.272, 5.506, 6.732], [9.054, 0.122, 10.991], [1.96, 10.317, 5.857], [8.615, 3.525, 9.027], [6.45, 1.802, 9.712], [3.488, 8.734, 1.058], [7.092, 5.366, 0.508], [7.043, 9.671, 0.862]], "Te": [[1.663, 5.86, 0.734], [8.389, 7.87, 3.393], [3.238, 10.634, 1.642], [2.359, 2.806, 9.935], [8.651, 3.266, 6.127], [8.188, 2.692, 2.293], [3.064, 2.612, 2.625], [9.663, 6.533, 6.765], [0.916, 2.017, 6.772], [5.664, 11.154, 5.752], [8.758, 11.124, 4.232], [2.992, 8.914, 6.684], [7.53, 5.849, 9.988], [8.463, 9.471, 10.715], [5.978, 7.322, 6.346], [5.389, 4.528, 4.784], [1.786, 5.671, 5.541], [1.013, 9.695, 9.529], [5.192, 4.713, 0.874], [6.239, 0.06, 1.118], [0.035, 8.804, 2.496], [9.877, 5.892, 1.22]]}}, "structure_relaxed_by_dft": {"cubic_cell_side_angstrom": 11.465, "positions_angstrom": {"Bi": [[11.214, 0.676, 0.287], [4.744, 8.779, 10.59], [4.902, 0.488, 8.951], [11.281, 3.292, 3.421], [3.854, 7.566, 2.986]], "Nb": [[10.752, 4.03, 9.666], [4.144, 5.882, 8.692], [8.305, 1.967, 9.992], [8.587, 10.615, 7.757], [1.305, 11.074, 4.22]], "O": [[5.047, 7.643, 8.056], [7.764, 9.742, 4.144], [9.613, 9.407, 2.429], [9.59, 9.534, 8.888], [10.589, 2.707, 7.004], [5.692, 1.237, 7.017], [2.669, 9.601, 3.185], [10.084, 1.97, 2.181], [7.226, 3.969, 5.032], [0.775, 0.313, 9.608], [0.45, 1.141, 4.883], [3.032, 4.297, 1.488], [4.815, 11.044, 11.361], [3.52, 4.294, 9.672], [5.969, 6.349, 4.464], [8.155, 2.495, 0.427], [5.833, 5.45, 9.612], [6.859, 10.091, 6.944], [1.656, 3.447, 5.805], [9.566, 10.616, 6.205], [1.956, 7.727, 5.585], [10.485, 5.419, 8.371], [4.489, 8.374, 5.568], [7.046, 7.741, 10.67], [8.69, 0.897, 8.37], [4.018, 1.771, 1.292], [0.932, 4.375, 10.652], [3.416, 7.027, 9.876], [0.036, 6.956, 0.362], [9.909, 4.808, 11.163], [0.319, 9.898, 11.38], [4.305, 10.518, 7.102], [0.404, 10.957, 2.415], [4.699, 6.453, 1.151], [0.263, 4.975, 1.771], [2.716, 5.778, 7.362], [1.935, 6.877, 2.406], [1.264, 2.311, 2.008], [7.576, 0.698, 5.395], [10.461, 2.238, 10.231], [8.014, 6.518, 7.656], [10.405, 7.155, 3.158], [9.599, 4.959, 5.801], [8.8, 7.62, 5.287], [2.785, 0.579, 3.399], [9.444, 4.459, 2.523], [1.052, 3.228, 8.565], [5.079, 10.875, 2.479], [3.295, 5.561, 4.536], [5.587, 4.221, 2.756], [3.314, 1.884, 8.612], [2.88, 9.963, 9.917], [7.226, 10.299, 9.589], [7.791, 0.652, 2.7], [9.356, 2.514, 4.57], [0.146, 9.413, 4.317], [5.385, 5.557, 6.774], [9.155, 0.071, 11.063], [2.122, 10.405, 5.823], [8.611, 3.606, 9.215], [6.478, 1.759, 9.898], [3.802, 8.864, 1.086], [7.104, 5.28, 0.548], [7.118, 10.002, 0.845]], "Te": [[1.685, 5.898, 0.746], [8.559, 8.012, 3.475], [3.28, 10.695, 1.692], [2.352, 2.856, 9.958], [8.712, 3.246, 6.169], [8.304, 2.687, 2.307], [3.032, 2.606, 2.621], [9.719, 6.537, 6.908], [0.896, 2.086, 6.827], [5.78, 11.247, 5.848], [8.867, 11.325, 4.27], [3.066, 9.009, 6.744], [7.527, 5.978, 10.26], [8.479, 9.687, 10.838], [6.082, 7.361, 6.414], [5.431, 4.573, 4.838], [1.838, 5.81, 5.671], [1.015, 9.927, 9.633], [5.184, 4.672, 0.945], [6.198, 0.193, 1.102], [0.048, 8.929, 2.486], [10.039, 5.932, 1.285]]}}, "run_times": ["melt and quench on the learned potential PET-MAD-S 1.6 (with VASP's single points, to correct its pressure), 6 runs (96 to 99 atoms): 3,396 to 5,538 s each on 4 vCPUs (Intel Xeon).", "r²SCAN+rVV10 relaxation in VASP, 6 runs (96 to 99 atoms): 541 to 1,395 s each on 16 vCPUs (AMD EPYC).", "r²SCAN response to a field in VASP, 4 runs (96 to 99 atoms): 1,329 to 3,226 s each on 16 vCPUs (AMD EPYC).", "r²SCAN+rVV10 force constants in VASP, 4 runs (96 to 99 atoms): 572 to 1,018 s each on 16 vCPUs (AMD EPYC).", "r²SCAN+rVV10 elastic constants in VASP, 6 runs (96 to 99 atoms): 550 to 1,618 s each on 16 vCPUs (AMD EPYC, Intel Xeon).", "HSE06 levels in VASP, 4 runs (96 to 99 atoms): 130 to 274 s each on 16 vCPUs (AMD EPYC, Intel Xeon).", "r²SCAN optical spectrum in VASP, 4 runs (96 to 99 atoms): 624 to 871 s each on 16 vCPUs (AMD EPYC).", "r²SCAN response to a field in VASP (again, by damped steps, as the Born charges had missed their sum rule) (99 atoms): 5,011 s on 16 vCPUs (AMD EPYC)."]}